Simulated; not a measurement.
{"series": "Adatoms on monolayer WS₂ under 3% of biaxial tension", "what_changes": "the adatom", "about": "These values are gathered from the members' own records, and the series may have further members that aren't given here. A pair of members is compared in the methods that have both. The methods disagree on it if two put it in opposite orders, each by more than any stated margin, and it's otherwise too close to tell if one is within that margin. Signs are counted likewise. A percentage is null where the mean size is within the margin. Agreement between methods doesn't show that they're right.", "quantities": [{"quantity": "barrier for hopping, in the easiest direction, in eV", "methods_and_checks": ["Plane-wave PAW in the DFT code. Sites and paths were searched on a learned potential that was corrected to each member's first method, and were converged in every semilocal one, while any hybrid's values are single points. A barrier for hopping is the highest saddle on the lowest route that was found from the adatom's lowest site to a copy of it, less that site's energy. On flat faces, mostly of metals, r²SCAN+rVV10's barriers have a median error of 26% against 87 measurements, which misses our mark of 20%. Only 9 of them weren't on metals."], "members": [{"member": "Al", "note": "Its own record lists a doubt.", "r²SCAN+rVV10": 0.28, "rev-vdW-DF2": 0.246, "PBEsol": 0.301, "HSE06": 0.271}, {"member": "Ti", "note": "Its own record lists a doubt.", "r²SCAN+rVV10": 0.454, "HSE06": 0.404}, {"member": "Mn", "note": "Its own record lists a doubt.", "r²SCAN+rVV10": 0.27}, {"member": "Co", "r²SCAN+rVV10": 0.769, "rev-vdW-DF2": 0.791, "PBEsol": 0.875, "HSE06": 0.614}, {"member": "Ni", "note": "Its own record lists a doubt.", "r²SCAN+rVV10": 0.886, "rev-vdW-DF2": 0.803, "PBEsol": 0.879, "HSE06": 0.773}, {"member": "Cu", "r²SCAN+rVV10": 0.287, "rev-vdW-DF2": 0.178, "PBEsol": 0.298, "HSE06": 0.225}, {"member": "Ru", "r²SCAN+rVV10": 0.963, "rev-vdW-DF2": 0.988, "PBEsol": 1.06, "HSE06": 0.978}, {"member": "Ag", "r²SCAN+rVV10": 0.064, "rev-vdW-DF2": 0.057, "PBEsol": 0.072, "HSE06": 0.045}, {"member": "Ir", "r²SCAN+rVV10": 1.18, "rev-vdW-DF2": 1.216, "PBEsol": 1.538, "HSE06": 1.052}, {"member": "Pt", "r²SCAN+rVV10": 0.714, "rev-vdW-DF2": 0.648, "PBEsol": 0.872, "HSE06": 0.611}, {"member": "Au", "r²SCAN+rVV10": 0.099, "rev-vdW-DF2": 0.063, "PBEsol": 0.011, "HSE06": 0.091}]}, {"quantity": "adsorption energy, in eV", "methods_and_checks": ["Plane-wave PAW in the DFT code. Sites and paths were searched on a learned potential that was corrected to each member's first method, and were converged in every semilocal one, while any hybrid's values are single points. An adsorption energy is from the clean slab and the free atom, and is negative where the atom binds. Against 26 measured adsorption energies of metal atoms, nearly all on metals, r²SCAN+rVV10's median error is 26% (0.53 eV; always guessing the measured median gives 15%), and it binds too strongly in 21. That misses our mark of 10%."], "members": [{"member": "Al", "note": "Its own record lists a doubt.", "r²SCAN+rVV10": -1.467, "rev-vdW-DF2": -1.449, "PBEsol": -1.56, "HSE06+D3(BJ)": -1.637}, {"member": "Ti", "note": "Its own record lists a doubt.", "r²SCAN+rVV10": -2.053, "HSE06+D3(BJ)": -2.068}, {"member": "Mn", "note": "Its own record lists a doubt.", "r²SCAN+rVV10": -0.94, "HSE06+D3(BJ)": -0.79}, {"member": "Co", "r²SCAN+rVV10": -2.261, "rev-vdW-DF2": -2.603, "PBEsol": -3.254, "HSE06+D3(BJ)": -1.33}, {"member": "Ni", "note": "Its own record lists a doubt.", "r²SCAN+rVV10": -3.098, "rev-vdW-DF2": -3.276, "PBEsol": -3.904, "HSE06+D3(BJ)": -2.294}, {"member": "Cu", "r²SCAN+rVV10": -1.535, "rev-vdW-DF2": -1.177, "PBEsol": -1.577, "HSE06+D3(BJ)": -1.25}, {"member": "Mo", "note": "Its own record lists a doubt, and the adatom is only metastable on the surface. A rearranged structure has an adsorption energy of -1.99 eV in r²SCAN+rVV10.", "r²SCAN+rVV10": -1.756, "rev-vdW-DF2": -2.614, "PBEsol": -2.752}, {"member": "Ru", "r²SCAN+rVV10": -2.691, "rev-vdW-DF2": -3.013, "PBEsol": -3.583, "HSE06+D3(BJ)": -2.59}, {"member": "Ag", "r²SCAN+rVV10": -0.723, "rev-vdW-DF2": -0.591, "PBEsol": -0.693, "HSE06+D3(BJ)": -0.716}, {"member": "Ta", "note": "Its own record lists a doubt, and the adatom is only metastable on the surface. A rearranged structure has an adsorption energy of -4.84 eV in r²SCAN+rVV10.", "r²SCAN+rVV10": -3.295, "rev-vdW-DF2": -3.379, "PBEsol": -3.934, "HSE06+D3(BJ)": -3.478}, {"member": "W", "note": "Its own record lists a doubt, and the adatom is only metastable on the surface. A rearranged structure has an adsorption energy of -3.66 eV in r²SCAN+rVV10.", "r²SCAN+rVV10": -2.479, "rev-vdW-DF2": -3.136, "PBEsol": -3.43, "HSE06+D3(BJ)": -2.626}, {"member": "Ir", "r²SCAN+rVV10": -2.976, "rev-vdW-DF2": -3.258, "PBEsol": -3.908, "HSE06+D3(BJ)": -2.894}, {"member": "Pt", "r²SCAN+rVV10": -3.01, "rev-vdW-DF2": -3.005, "PBEsol": -3.541, "HSE06+D3(BJ)": -2.917}, {"member": "Au", "r²SCAN+rVV10": -0.974, "rev-vdW-DF2": -0.839, "PBEsol": -0.933, "HSE06+D3(BJ)": -0.882}]}]}